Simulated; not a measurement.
{"material": "amorphous P₀.₇Sn₀.₃O₂.₃₅ on InP", "family": "amorphous insulators on silicon, germanium and other cubic channels", "design": {"channel": "InP", "host": "P", "guest": "Sn", "share": 0.3, "nitrogen": 0}, "what": "one periodic stack of amorphous P₀.₇Sn₀.₃O₂.₃₅ and InP(001), with two interfaces", "formula": "In48Sn14O120P72", "method": "A stack is periodic, with two abrupt interfaces on InP(001), and has no native oxide, interlayer, hydrogen or fixed charge. Both of the channel's faces end in In. The insulator has just enough extra anions to take the electrons of the faces' cut bonds. The insulator was melted and quenched between the faces by the learned potential PET-MAD, with every mass set to 25 u, under restraints that keep the channel whole, its back bonds free of anions, the anions apart and the film unpolarised. Then r²SCAN relaxed it for up to about eight steps at one k-point, with the channel's inner planes held, and lined up the two sides by the potentials at their atoms. The insulator's edges are medians over 6 cells of the glass alone, which PET-MAD quenched and r²SCAN relaxed. They are from PBE0 with 1/ε∞ of exact exchange, in one snapshot of PET-MAD's zero-point and 300 K vibrations. The channel's edges are HSE06's at r²SCAN's lattice, with the valence edge raised as spin–orbit coupling raises r²SCAN's. The code is our DFT code, but for the channel's lattice and spin–orbit shift and the glass's ε∞, which are VASP's.", "check_against_measurements": {"summary": "This method failed its check, against internal photoemission from one group on 12 channels and photoemission from seven groups on silicon. Between channels, a change in the insulator's conduction edge over the channel's valence edge was 0.68 eV off (root mean square), where 0.5 was allowed and predicting no change gives 0.70. A change of insulator was 0.69 eV off for electrons, against 0.64, and 0.87 for holes, against 0.92. Without silica, both were about twice as far off as predicting no change. Against internal photoemission, the conduction edges of insulators other than silica lay 0.5 eV too low on silicon, on average, and 0.5 eV too high on germanium. Barriers for holes were 0.7 eV too high on average, and Al₂O₃'s and HfO₂'s on silicon 0.9 to 2.3 eV too high. Nine of the alloy channels weren't compared, SiGe among them. The channel's gap, which the barrier for electrons subtracts, is unchecked, as are the density, the permittivity and the bonds.", "properties": {}}, "caveats": ["The potential feels no long-range field, and it sets where the ions near the interface end up, and so the interface's dipole. Melting eight pairs again in r²SCAN moved their mean barriers by up to 0.7 eV, and the standard errors leave that out.", "A stack has a gap if r²SCAN gives it over 0.3 eV at its one k-point. The others are averaged in, and the mean is unsound if they are the majority.", "By our own rule, a cell is partly crystallised if its cations' strongest Bragg peak is over half a perfect crystal's. Glassy ones have 0.15 to 0.4 of it, and some lie between.", "The hybrid's gaps of these glasses can miss those of real films by about 2 eV either way. Silica's is 9.9 eV against a measured 8.9 (Afanas'ev and Stesmans, 2000)."], "this_stack": {"electron_barrier_ev": null, "hole_barrier_ev": null, "r2scan_gap_at_one_k_point_ev": 0.048}, "mean_of_all_stacks": {"electron_barrier_ev": null, "hole_barrier_ev": null, "percent_with_a_gap": 20.0}, "partly_crystallised": false, "strongest_bragg_peak_of_the_cations": 0.18, "mean_atom_of_the_channel_faces": {"bonds_to_insulator_anions": 2.812, "bonds_to_insulator_cations": 0.312, "bonds_along_the_face": 0.0, "share_with_under_four_bonds": 0.0}, "largest_force_left_ev_angstrom": 1.107, "quench_ps": 14.1, "structure_from_learned_potential": {"lattice_angstrom": [[11.81, 0.0, 0.0], [0.0, 11.81, 0.0], [0.0, 0.0, 38.035]], "sites_fractional": [["In", 0.9633, 0.0315, 0.3961], ["In", 0.2978, 0.2483, 0.3838], ["In", 0.0031, 0.4714, 0.3941], ["In", 0.2831, 0.7745, 0.3902], ["In", 0.5196, 0.0397, 0.39], ["In", 0.7351, 0.2843, 0.3771], ["In", 0.5017, 0.5112, 0.3902], ["In", 0.7974, 0.7699, 0.3918], ["P", 0.1397, 0.3638, 0.352], ["P", 0.3896, 0.1142, 0.3409], ["P", 0.1294, 0.8929, 0.3571], ["P", 0.3795, 0.6335, 0.3487], ["P", 0.6133, 0.4044, 0.339], ["P", 0.8632, 0.1339, 0.3459], ["P", 0.6378, 0.8812, 0.3503], ["P", 0.8929, 0.6174, 0.3528], ["In", 0.0046, 0.2508, 0.3123], ["In", 0.2449, 0.9938, 0.3105], ["In", 0.0123, 0.7565, 0.3155], ["In", 0.2516, 0.5014, 0.3124], ["In", 0.5054, 0.2551, 0.3077], ["In", 0.75, 0.999, 0.3097], ["In", 0.5112, 0.7601, 0.3121], ["In", 0.7645, 0.5152, 0.3095], ["P", 0.125, 0.125, 0.2717], ["P", 0.375, 0.375, 0.2717], ["P", 0.125, 0.625, 0.2717], ["P", 0.375, 0.875, 0.2717], ["P", 0.625, 0.125, 0.2717], ["P", 0.875, 0.375, 0.2717], ["P", 0.625, 0.625, 0.2717], ["P", 0.875, 0.875, 0.2717], ["In", 0.0, 0.0, 0.2329], ["In", 0.25, 0.25, 0.2329], ["In", 0.0, 0.5, 0.2329], ["In", 0.25, 0.75, 0.2329], ["In", 0.5, 0.0, 0.2329], ["In", 0.75, 0.25, 0.2329], ["In", 0.5, 0.5, 0.2329], ["In", 0.75, 0.75, 0.2329], ["P", 0.125, 0.375, 0.1941], ["P", 0.375, 0.125, 0.1941], ["P", 0.125, 0.875, 0.1941], ["P", 0.375, 0.625, 0.1941], ["P", 0.625, 0.375, 0.1941], ["P", 0.875, 0.125, 0.1941], ["P", 0.625, 0.875, 0.1941], ["P", 0.875, 0.625, 0.1941], ["In", 0.0, 0.25, 0.1553], ["In", 0.25, 0.0, 0.1553], ["In", 0.0, 0.75, 0.1553], ["In", 0.25, 0.5, 0.1553], ["In", 0.5, 0.25, 0.1553], ["In", 0.75, 0.0, 0.1553], ["In", 0.5, 0.75, 0.1553], ["In", 0.75, 0.5, 0.1553], ["P", 0.125, 0.125, 0.1164], ["P", 0.375, 0.375, 0.1164], ["P", 0.125, 0.625, 0.1164], ["P", 0.375, 0.875, 0.1164], ["P", 0.625, 0.125, 0.1164], ["P", 0.875, 0.375, 0.1164], ["P", 0.625, 0.625, 0.1164], ["P", 0.875, 0.875, 0.1164], ["In", 0.001, 0.0015, 0.0777], ["In", 0.2582, 0.2425, 0.0748], ["In", 0.0062, 0.4929, 0.0757], ["In", 0.2523, 0.7473, 0.076], ["In", 0.4947, 0.0038, 0.0741], ["In", 0.7526, 0.2482, 0.0788], ["In", 0.5005, 0.4995, 0.077], ["In", 0.7455, 0.7527, 0.0774], ["P", 0.121, 0.3574, 0.0355], ["P", 0.3822, 0.1292, 0.0338], ["P", 0.1257, 0.8772, 0.0393], ["P", 0.3741, 0.6181, 0.0364], ["P", 0.622, 0.3631, 0.0416], ["P", 0.8789, 0.1287, 0.0388], ["P", 0.6178, 0.8655, 0.0367], ["P", 0.8701, 0.6223, 0.0407], ["In", 0.0194, 0.2068, 0.9907], ["In", 0.2191, 0.9378, 0.9803], ["In", 0.9852, 0.7591, 0.004], ["In", 0.2692, 0.4635, 0.9997], ["In", 0.5165, 0.2519, 0.9895], ["In", 0.7397, 0.008, 0.0034], ["In", 0.4897, 0.7419, 0.9933], ["In", 0.748, 0.4875, 0.0043], ["O", 0.9058, 0.6723, 0.6768], ["O", 0.6731, 0.4612, 0.4107], ["O", 0.811, 0.1573, 0.8368], ["O", 0.2573, 0.7213, 0.4419], ["P", 0.7816, 0.8891, 0.8972], ["P", 0.6793, 0.0722, 0.4588], ["O", 0.483, 0.6424, 0.4309], ["Sn", 0.3917, 0.3445, 0.9181], ["P", 0.2542, 0.5471, 0.6018], ["O", 0.5979, 0.2089, 0.4008], ["O", 0.6773, 0.9707, 0.488], ["O", 0.4803, 0.9961, 0.9235], ["O", 0.8112, 0.3662, 0.9033], ["O", 0.2972, 0.4629, 0.8985], ["Sn", 0.8725, 0.6445, 0.8599], ["P", 0.4618, 0.3695, 0.8275], ["Sn", 0.0363, 0.728, 0.585], ["O", 0.7018, 0.5419, 0.923], ["O", 0.6336, 0.3969, 0.9657], ["O", 0.9866, 0.314, 0.815], ["O", 0.9155, 0.8925, 0.7724], ["P", 0.6167, 0.5541, 0.6275], ["P", 0.2374, 0.2153, 0.6949], ["Sn", 0.4882, 0.2587, 0.4409], ["P", 0.5989, 0.5063, 0.9465], ["P", 0.1968, 0.6079, 0.4455], ["P", 0.3191, 0.4325, 0.4872], ["P", 0.5285, 0.7628, 0.4323], ["P", 0.6897, 0.3723, 0.579], ["O", 0.0762, 0.2672, 0.9425], ["O", 0.1948, 0.3643, 0.8113], ["P", 0.4147, 0.9046, 0.9426], ["O", 0.7157, 0.2583, 0.5934], ["O", 0.7218, 0.5628, 0.8461], ["O", 0.7669, 0.0311, 0.6724], ["P", 0.1601, 0.1724, 0.9316], ["O", 0.7765, 0.1334, 0.9049], ["P", 0.1069, 0.2924, 0.8328], ["O", 0.1048, 0.9393, 0.8024], ["O", 0.51, 0.1969, 0.711], ["O", 0.5958, 0.4037, 0.8271], ["O", 0.5889, 0.1556, 0.4716], ["O", 0.4051, 0.4506, 0.7147], ["O", 0.7693, 0.7056, 0.5628], ["O", 0.9645, 0.3045, 0.5015], ["O", 0.9805, 0.3535, 0.5854], ["Sn", 0.4932, 0.5306, 0.5531], ["O", 0.0309, 0.4064, 0.4448], ["Sn", 0.0426, 0.4577, 0.4955], ["P", 0.0568, 0.8806, 0.7704], ["O", 0.2829, 0.244, 0.7327], ["P", 0.1595, 0.6647, 0.9522], ["Sn", 0.2375, 0.472, 0.852], ["O", 0.8878, 0.3284, 0.3992], ["O", 0.9155, 0.0728, 0.9613], ["P", 0.8975, 0.7591, 0.778], ["O", 0.1742, 0.112, 0.9695], ["O", 0.7859, 0.9647, 0.8637], ["O", 0.0537, 0.9034, 0.9587], ["O", 0.4418, 0.3073, 0.8614], ["O", 0.4483, 0.8449, 0.4118], ["O", 0.3635, 0.3195, 0.4743], ["O", 0.6265, 0.8318, 0.5311], ["O", 0.7802, 0.767, 0.8858], ["P", 0.1432, 0.7295, 0.8729], ["O", 0.0319, 0.7417, 0.7781], ["O", 0.7729, 0.3983, 0.5491], ["O", 0.4067, 0.9223, 0.9843], ["P", 0.7947, 0.9131, 0.676], ["O", 0.3035, 0.5383, 0.6386], ["O", 0.2058, 0.662, 0.5935], ["O", 0.4717, 0.9685, 0.5113], ["P", 0.9364, 0.9493, 0.9539], ["O", 0.3866, 0.1385, 0.4201], ["O", 0.1782, 0.6924, 0.9116], ["O", 0.4472, 0.2964, 0.7945], ["O", 0.7028, 0.4688, 0.6088], ["O", 0.6796, 0.5431, 0.7827], ["O", 0.7775, 0.3554, 0.4598], ["O", 0.9097, 0.8803, 0.4096], ["O", 0.8593, 0.4668, 0.9621], ["Sn", 0.9257, 0.2644, 0.4495], ["P", 0.9314, 0.4323, 0.8048], ["O", 0.5656, 0.3862, 0.5651], ["O", 0.5259, 0.0684, 0.6567], ["O", 0.1114, 0.0863, 0.9058], ["O", 0.2424, 0.3253, 0.6717], ["O", 0.4721, 0.7869, 0.9405], ["P", 0.9399, 0.787, 0.6615], ["O", 0.5533, 0.6137, 0.597], ["P", 0.6569, 0.5039, 0.7417], ["O", 0.7639, 0.7233, 0.4958], ["O", 0.5107, 0.2336, 0.9325], ["O", 0.1933, 0.6357, 0.8489], ["O", 0.9814, 0.5657, 0.6037], ["O", 0.5694, 0.3938, 0.4634], ["O", 0.798, 0.3947, 0.8116], ["O", 0.2002, 0.544, 0.957], ["Sn", 0.4372, 0.313, 0.7417], ["O", 0.9249, 0.8813, 0.691], ["O", 0.2271, 0.7458, 0.9749], ["O", 0.7025, 0.5515, 0.469], ["O", 0.29, 0.51, 0.4532], ["O", 0.4672, 0.274, 0.6506], ["O", 0.8588, 0.8793, 0.9799], ["O", 0.6004, 0.6265, 0.5257], ["O", 0.3422, 0.5112, 0.5743], ["P", 0.6938, 0.7149, 0.5327], ["O", 0.3765, 0.3585, 0.9726], ["O", 0.2925, 0.9149, 0.9302], ["O", 0.7155, 0.8293, 0.6952], ["O", 0.1871, 0.8459, 0.8649], ["O", 0.8323, 0.7073, 0.7485], ["P", 0.8246, 0.4721, 0.9227], ["O", 0.4131, 0.3674, 0.4043], ["O", 0.834, 0.8403, 0.6402], ["O", 0.6497, 0.7642, 0.4207], ["O", 0.8477, 0.7317, 0.8137], ["O", 0.9037, 0.9131, 0.9151], ["O", 0.5986, 0.3922, 0.7461], ["Sn", 0.7515, 0.6624, 0.7005], ["Sn", 0.0766, 0.0045, 0.8551], ["O", 0.0144, 0.7322, 0.8696], ["O", 0.0322, 0.6723, 0.9596], ["O", 0.4952, 0.4947, 0.9242], ["O", 0.3341, 0.1343, 0.6784], ["P", 0.75, 0.1042, 0.8658], ["O", 0.6884, 0.6329, 0.6495], ["O", 0.0484, 0.513, 0.5454], ["P", 0.5682, 0.9019, 0.5004], ["P", 0.6989, 0.4778, 0.8178], ["O", 0.0448, 0.7827, 0.6398], ["O", 0.639, 0.1152, 0.9747], ["O", 0.8983, 0.5646, 0.9052], ["O", 0.6182, 0.0987, 0.8672], ["Sn", 0.3856, 0.4154, 0.6651], ["O", 0.6464, 0.004, 0.4263], ["O", 0.5983, 0.5975, 0.9766], ["O", 0.6928, 0.9245, 0.9231], ["O", 0.1114, 0.8992, 0.7367], ["O", 0.1269, 0.1667, 0.8322], ["O", 0.2088, 0.4126, 0.5064], ["Sn", 0.6127, 0.0998, 0.922], ["O", 0.5336, 0.8062, 0.4724], ["O", 0.1111, 0.3534, 0.8683], ["O", 0.8576, 0.6605, 0.4381], ["O", 0.4073, 0.5011, 0.5077], ["O", 0.1159, 0.6064, 0.4764], ["O", 0.3936, 0.4797, 0.8253], ["O", 0.8968, 0.5569, 0.4953], ["O", 0.6025, 0.6122, 0.7266], ["O", 0.2724, 0.2169, 0.9177], ["O", 0.9506, 0.4677, 0.7688], ["Sn", 0.8767, 0.2442, 0.5531], ["P", 0.8159, 0.6232, 0.4732], ["P", 0.6834, 0.4345, 0.4503], ["O", 0.767, 0.4978, 0.7202], ["O", 0.5348, 0.4888, 0.65], ["P", 0.4664, 0.1626, 0.6733], ["O", 0.026, 0.1458, 0.4306], ["O", 0.7984, 0.1199, 0.4573], ["O", 0.9582, 0.5174, 0.8341], ["P", 0.0333, 0.4684, 0.5832], ["O", 0.1264, 0.1608, 0.6933], ["O", 0.1455, 0.5826, 0.4093], ["O", 0.16, 0.4516, 0.5984]]}, "structure_after_r2scan": {"lattice_angstrom": [[11.81, 0.0, 0.0], [0.0, 11.81, 0.0], [0.0, 0.0, 38.035]], "sites_fractional": [["In", 0.9704, 0.0294, 0.3987], ["In", 0.2945, 0.2506, 0.3843], ["In", 0.0003, 0.4601, 0.3955], ["In", 0.2739, 0.768, 0.3921], ["In", 0.4986, 0.0479, 0.3977], ["In", 0.73, 0.2717, 0.3784], ["In", 0.5035, 0.5067, 0.3897], ["In", 0.816, 0.7506, 0.4009], ["P", 0.1351, 0.3586, 0.3519], ["P", 0.3914, 0.1108, 0.3408], ["P", 0.1264, 0.8912, 0.3587], ["P", 0.3721, 0.6282, 0.3506], ["P", 0.6148, 0.3993, 0.341], ["P", 0.8626, 0.1259, 0.3483], ["P", 0.5841, 0.9126, 0.3483], ["P", 0.8919, 0.6146, 0.3549], ["In", 0.9983, 0.2454, 0.312], ["In", 0.2418, 0.992, 0.3108], ["In", 0.0101, 0.7544, 0.3156], ["In", 0.2476, 0.4981, 0.3122], ["In", 0.5051, 0.2553, 0.3076], ["In", 0.7467, 0.9956, 0.3109], ["In", 0.4971, 0.7499, 0.311], ["In", 0.7615, 0.5119, 0.3102], ["P", 0.125, 0.125, 0.2717], ["P", 0.375, 0.375, 0.2717], ["P", 0.125, 0.625, 0.2717], ["P", 0.375, 0.875, 0.2717], ["P", 0.625, 0.125, 0.2717], ["P", 0.875, 0.375, 0.2717], ["P", 0.625, 0.625, 0.2717], ["P", 0.875, 0.875, 0.2717], ["In", 0.0, 0.0, 0.2329], ["In", 0.25, 0.25, 0.2329], ["In", 0.0, 0.5, 0.2329], ["In", 0.25, 0.75, 0.2329], ["In", 0.5, 0.0, 0.2329], ["In", 0.75, 0.25, 0.2329], ["In", 0.5, 0.5, 0.2329], ["In", 0.75, 0.75, 0.2329], ["P", 0.125, 0.375, 0.1941], ["P", 0.375, 0.125, 0.1941], ["P", 0.125, 0.875, 0.1941], ["P", 0.375, 0.625, 0.1941], ["P", 0.625, 0.375, 0.1941], ["P", 0.875, 0.125, 0.1941], ["P", 0.625, 0.875, 0.1941], ["P", 0.875, 0.625, 0.1941], ["In", 0.0, 0.25, 0.1553], ["In", 0.25, 0.0, 0.1553], ["In", 0.0, 0.75, 0.1553], ["In", 0.25, 0.5, 0.1553], ["In", 0.5, 0.25, 0.1553], ["In", 0.75, 0.0, 0.1553], ["In", 0.5, 0.75, 0.1553], ["In", 0.75, 0.5, 0.1553], ["P", 0.125, 0.125, 0.1164], ["P", 0.375, 0.375, 0.1164], ["P", 0.125, 0.625, 0.1164], ["P", 0.375, 0.875, 0.1164], ["P", 0.625, 0.125, 0.1164], ["P", 0.875, 0.375, 0.1164], ["P", 0.625, 0.625, 0.1164], ["P", 0.875, 0.875, 0.1164], ["In", 0.9977, 0.0052, 0.0772], ["In", 0.2513, 0.2473, 0.0756], ["In", 0.0043, 0.4936, 0.0769], ["In", 0.2502, 0.751, 0.0764], ["In", 0.4988, 0.0002, 0.0746], ["In", 0.7525, 0.2472, 0.079], ["In", 0.4966, 0.5042, 0.0776], ["In", 0.7432, 0.7544, 0.0777], ["P", 0.1171, 0.3616, 0.0348], ["P", 0.392, 0.1418, 0.0363], ["P", 0.1329, 0.8889, 0.0391], ["P", 0.3737, 0.6251, 0.0362], ["P", 0.6181, 0.365, 0.0432], ["P", 0.8694, 0.1264, 0.0371], ["P", 0.6188, 0.8671, 0.0347], ["P", 0.8667, 0.62, 0.0415], ["In", 0.0081, 0.2167, 0.992], ["In", 0.2261, 0.9447, 0.9778], ["In", 0.9873, 0.7617, 0.0108], ["In", 0.2627, 0.476, 0.0007], ["In", 0.5113, 0.2613, 0.9899], ["In", 0.736, 0.0042, 0.9971], ["In", 0.4924, 0.7464, 0.9924], ["In", 0.7462, 0.4844, 0.0048], ["O", 0.8489, 0.6682, 0.6792], ["O", 0.6721, 0.4785, 0.4149], ["O", 0.8685, 0.1162, 0.8507], ["O", 0.2515, 0.7153, 0.4442], ["P", 0.7734, 0.8766, 0.9076], ["P", 0.6709, 0.0806, 0.4616], ["O", 0.4973, 0.648, 0.4274], ["Sn", 0.377, 0.3584, 0.9192], ["P", 0.219, 0.5382, 0.6078], ["O", 0.585, 0.2139, 0.4037], ["O", 0.6704, 0.981, 0.4912], ["O", 0.4997, 0.9969, 0.9176], ["O", 0.7991, 0.3557, 0.9045], ["O", 0.2829, 0.4811, 0.901], ["Sn", 0.8539, 0.6423, 0.8647], ["P", 0.4422, 0.3759, 0.8331], ["Sn", 0.0034, 0.7156, 0.5868], ["O", 0.7063, 0.5386, 0.9261], ["O", 0.6264, 0.395, 0.966], ["O", 0.9703, 0.3236, 0.8178], ["O", 0.8539, 0.9072, 0.7799], ["P", 0.5718, 0.5424, 0.6329], ["P", 0.1916, 0.2266, 0.7114], ["Sn", 0.4774, 0.2664, 0.4437], ["P", 0.5963, 0.5053, 0.9466], ["P", 0.1865, 0.6041, 0.4479], ["P", 0.3036, 0.4285, 0.4901], ["P", 0.536, 0.769, 0.4243], ["P", 0.6628, 0.3825, 0.582], ["O", 0.0618, 0.271, 0.9424], ["O", 0.1773, 0.3842, 0.815], ["P", 0.4235, 0.9183, 0.9397], ["O", 0.6929, 0.2683, 0.596], ["O", 0.7031, 0.5588, 0.8538], ["O", 0.7229, 0.0322, 0.679], ["P", 0.1503, 0.1825, 0.9317], ["O", 0.779, 0.1165, 0.9134], ["P", 0.0894, 0.313, 0.8363], ["O", 0.0275, 0.9605, 0.815], ["O", 0.4669, 0.1911, 0.7227], ["O", 0.5772, 0.4014, 0.8332], ["O", 0.5805, 0.1642, 0.4741], ["O", 0.3831, 0.4502, 0.7179], ["O", 0.7102, 0.7329, 0.5748], ["O", 0.9466, 0.3051, 0.5046], ["O", 0.9528, 0.3428, 0.5853], ["Sn", 0.4565, 0.5323, 0.5589], ["O", 0.0166, 0.4063, 0.448], ["Sn", 0.0301, 0.4559, 0.4986], ["P", 0.9931, 0.9108, 0.779], ["O", 0.2455, 0.2657, 0.7473], ["P", 0.1562, 0.6793, 0.954], ["Sn", 0.2203, 0.4951, 0.8553], ["O", 0.8763, 0.3265, 0.4023], ["O", 0.9267, 0.072, 0.9626], ["P", 0.8511, 0.7706, 0.784], ["O", 0.1743, 0.12, 0.9675], ["O", 0.7554, 0.9494, 0.8732], ["O", 0.069, 0.9103, 0.9538], ["O", 0.4208, 0.3139, 0.867], ["O", 0.44, 0.8503, 0.413], ["O", 0.3546, 0.3177, 0.4782], ["O", 0.5928, 0.8344, 0.5276], ["O", 0.77, 0.7548, 0.8961], ["P", 0.1191, 0.7498, 0.8758], ["O", 0.9881, 0.7715, 0.7832], ["O", 0.7447, 0.4125, 0.5522], ["O", 0.413, 0.9489, 0.9804], ["P", 0.7459, 0.9128, 0.6812], ["O", 0.2745, 0.5223, 0.6436], ["O", 0.1664, 0.6534, 0.6037], ["O", 0.4531, 0.948, 0.4907], ["P", 0.9494, 0.9491, 0.9549], ["O", 0.3718, 0.146, 0.4239], ["O", 0.163, 0.7158, 0.9133], ["O", 0.4197, 0.299, 0.8019], ["O", 0.6714, 0.4801, 0.6119], ["O", 0.6536, 0.5493, 0.7907], ["O", 0.7654, 0.3611, 0.4633], ["O", 0.8861, 0.8937, 0.4143], ["O", 0.8589, 0.448, 0.9635], ["Sn", 0.9125, 0.2644, 0.4523], ["P", 0.9082, 0.4385, 0.8059], ["O", 0.5375, 0.3904, 0.5686], ["O", 0.4598, 0.0393, 0.6748], ["O", 0.0959, 0.0918, 0.9059], ["O", 0.2013, 0.3247, 0.6841], ["O", 0.4736, 0.797, 0.9405], ["P", 0.8817, 0.7819, 0.6628], ["O", 0.5032, 0.6078, 0.6048], ["P", 0.6192, 0.5114, 0.7503], ["O", 0.7513, 0.7146, 0.5097], ["O", 0.4923, 0.2408, 0.9329], ["O", 0.1799, 0.6629, 0.8513], ["O", 0.9435, 0.5532, 0.6042], ["O", 0.5562, 0.403, 0.4643], ["O", 0.7782, 0.3975, 0.8163], ["O", 0.1959, 0.558, 0.9575], ["Sn", 0.4061, 0.3216, 0.7495], ["O", 0.8784, 0.8756, 0.693], ["O", 0.2342, 0.7574, 0.9745], ["O", 0.6876, 0.553, 0.4768], ["O", 0.2779, 0.5048, 0.4558], ["O", 0.4129, 0.2441, 0.6606], ["O", 0.8799, 0.8813, 0.9831], ["O", 0.5676, 0.6305, 0.5331], ["O", 0.3009, 0.5105, 0.5776], ["P", 0.6571, 0.7221, 0.5406], ["O", 0.3672, 0.3679, 0.9731], ["O", 0.3029, 0.9294, 0.9261], ["O", 0.6677, 0.8324, 0.7024], ["O", 0.1485, 0.8748, 0.8684], ["O", 0.7932, 0.7147, 0.7541], ["P", 0.8231, 0.4596, 0.9243], ["O", 0.4037, 0.3719, 0.4061], ["O", 0.7727, 0.8393, 0.6448], ["O", 0.6355, 0.7789, 0.3975], ["O", 0.812, 0.7358, 0.8203], ["O", 0.9029, 0.9112, 0.9171], ["O", 0.5626, 0.3997, 0.757], ["Sn", 0.7002, 0.6652, 0.7061], ["Sn", 0.0687, 0.0347, 0.8583], ["O", 0.992, 0.7388, 0.8726], ["O", 0.0316, 0.6861, 0.9641], ["O", 0.4972, 0.4942, 0.9222], ["O", 0.2784, 0.1302, 0.6977], ["P", 0.7687, 0.0893, 0.8737], ["O", 0.6244, 0.622, 0.6592], ["O", 0.0397, 0.5042, 0.5492], ["P", 0.5645, 0.8974, 0.4924], ["P", 0.6781, 0.4791, 0.8242], ["O", 0.9836, 0.7764, 0.64], ["O", 0.634, 0.1284, 0.9741], ["O", 0.9004, 0.548, 0.9061], ["O", 0.6471, 0.1319, 0.8664], ["Sn", 0.3503, 0.3983, 0.6705], ["O", 0.6385, 0.0116, 0.4291], ["O", 0.5896, 0.5951, 0.9765], ["O", 0.701, 0.9087, 0.938], ["O", 0.0543, 0.9525, 0.7488], ["O", 0.1157, 0.1852, 0.8366], ["O", 0.1923, 0.4033, 0.5081], ["Sn", 0.6066, 0.1265, 0.9216], ["O", 0.5868, 0.8041, 0.4619], ["O", 0.0908, 0.3743, 0.8716], ["O", 0.838, 0.6755, 0.4503], ["O", 0.3852, 0.5007, 0.512], ["O", 0.1054, 0.6039, 0.4789], ["O", 0.3802, 0.4897, 0.8306], ["O", 0.8854, 0.5532, 0.5022], ["O", 0.5597, 0.6187, 0.737], ["O", 0.2554, 0.2299, 0.9145], ["O", 0.9201, 0.4653, 0.769], ["Sn", 0.8403, 0.2523, 0.5522], ["P", 0.7986, 0.6228, 0.4838], ["P", 0.6734, 0.4424, 0.4534], ["O", 0.7242, 0.5044, 0.7268], ["O", 0.5008, 0.45, 0.6494], ["P", 0.4107, 0.1446, 0.6878], ["O", 0.0179, 0.149, 0.4339], ["O", 0.7894, 0.1286, 0.4601], ["O", 0.9394, 0.5292, 0.8331], ["P", 0.0056, 0.4582, 0.5856], ["O", 0.0761, 0.1828, 0.7152], ["O", 0.1339, 0.5801, 0.4119], ["O", 0.1252, 0.4417, 0.6055]]}, "definitions": "The barrier for holes is the channel's valence edge less the insulator's, and that for electrons is the insulator's conduction edge less the channel's. By our own rule, the glass's valence edge passes over one filled level for every 20 anions, which in oxides usually puts it 0.2 to 0.7 eV under the highest, and with nitrogen can put it further. Its conduction edge passes over up to as many empty levels that are spread over fewer than ten atoms.", "notes_on_the_results": {"why_null": "Most of this design's stacks have no gap, so charge can cross their interfaces and pin the line-up. The mean barriers are left null, as are those of each stack with no gap."}, "run_times": ["r²SCAN and HSE06 on the channel's crystal in our DFT code (8 atoms): 28 s on 16 vCPUs (AMD EPYC).", "melt, quench and vibrations of the glass with PET-MAD, 6 runs (114 atoms): 1,634 to 2,052 s each on 4 vCPUs (AMD EPYC, Intel Xeon).", "r²SCAN relaxation of the glass in our DFT code, 6 runs (114 atoms): 377 to 1,208 s each on 16 vCPUs (AMD EPYC, Intel Xeon).", "levels of the glass in our DFT code, once with HSE06 and twice with dielectric-dependent PBE0, 6 runs (114 atoms): 309 to 858 s each on 16 vCPUs (AMD EPYC, Intel Xeon).", "melt and quench of the insulator on the channel with PET-MAD, 10 runs (254 atoms): 630 to 1,626 s each on 16 vCPUs (AMD EPYC, Intel Xeon).", "r²SCAN relaxation of the stack in our DFT code, 10 runs (254 atoms): 309 to 1,168 s each on 16 vCPUs (AMD EPYC, Intel Xeon)."]}